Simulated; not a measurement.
{"pair": "Lu–Hf", "atomic_numbers": [71, 72], "series": ["Short-range repulsion between Lu and another atom", "Short-range repulsion between Hf and another atom"], "about": "The energy of two neutral atoms as they're pushed together, over that of the separate atoms in the same method. It sets how an ion scatters and slows in plasma etching, sputtering and implantation. Each value is that of the lowest electronic state found with the nuclei at rest. A real collision can be too fast to stay in that state, and can eject electrons, and in a solid the neighbours change the last few eV.", "method": "All-electron calculations in PySCF, spin-unrestricted, with scalar relativity (spin-free X2C), Gaussian nuclei, density fitting and no spin–orbit coupling. The basis is Dyall's uncontracted all-electron triple-zeta one, to which we added even-tempered diffuse functions, and d and f functions in its gaps. It has no counterpoise correction. Of the functionals, r²SCAN is the main one, and only ωB97M-V has a term for dispersion.", "search": "At each distance r²SCAN searched the spins and the numbers of filled σ, π, δ and φ orbitals, in the like double-zeta basis, with real orbitals and the symmetry C2v. It moved one electron at a time, tried the neighbouring distances' configurations and orbitals, and tried opposite spins on the two atoms. The other methods ranked up to twelve of its configurations within 2 eV of its lowest, in that basis. Its own lowest few and each of theirs were then run in the triple-zeta basis, where each method gives its lowest. They all start from r²SCAN's orbitals, so they can miss a state that it puts higher or lacks, as where Hartree–Fock would part the two spins further, or slide into another of the same symmetry. No solution's stability was tested, so one may be a saddle point, and too high. For each free atom, up to eight within 2 eV were run in every method. A d-block atom was also run from every high-spin filling of its s and d orbitals, and of their hybrids. Under about 100 eV, Hartree–Fock then made a like search of its own for the pair, and gives the lower of its two results. MP2 and CCSD(T) weren't run on that search's states.", "formulas": "ZBL, Kr–C and Molière aren't calculations of this pair. They're the general screened Coulomb formulas that simulators of sputtering and implantation use, with the last two on Firsov's screening length, as in SDTrimSP's manual (Mutzke et al., report IPP 2019-02).", "numerical_checks": "A sample of 89 pairs was searched again, about twice as widely. Atoms with open d shells are the hardest to search, and there is one such atom in 39 of those pairs, and two in 14. Of the sample's 1845 distances, the second search was over 0.05 eV lower at 5 (at worst by 0.08 eV, for Mg–La at 2.2 Å, or 4% of its energy of 2.11 eV), and the first at 4 (at worst by 0.12 eV, for Br–Zr at 2 Å, or 7.1% of its energy of -1.67 eV). At 24 test geometries of 12 pairs, a much finer grid, exact integrals on the same density, and dropping fewer nearly dependent functions each moved r²SCAN's repulsion by at most 0.004 eV, and at most 0.7%.", "lab_check": "This sort of pair hasn't been checked against measurements, which we have only for pairs of noble gases. Pairs of noble gases missed our check against 26 curves of 14 pairs, which were fitted to the scattering of fast beams between 1954 and 1974, and mostly come from one review (Leonas, Sov. Phys. Usp. 15, 266 (1973)). At the middles of those curves, from 0.4 to 78 eV, r²SCAN's closest approach is off by a mean 5.4% (the mark was 5%, the signed mean is +3.7% and the worst 13%), CCSD(T)'s by 5.4% and the ZBL formula's by 9.7%. In its changes between pairs, of a mean 0.61 Å, r²SCAN is off by 21% (the mark was a third), with the right sign in 219 of the 222 over 0.1 Å.", "doubts": ["All the methods lack spin–orbit coupling, which is strong in Hf. In rough tests of six pairs with W, Pt, Pb or Bi (smeared r²SCAN without spin, in the double-zeta basis), it raised the repulsion by 8 to 48% at 2 to 5 eV, and moved it by up to 5% near 35 eV, and by at most 0.6% over 200 eV. So the last few eV are probably too low, and the free atom's spin needn't be the real one's."], "free_atoms_in_r²SCAN": {"Lu": {"spin": 1, "highest_filled_level_eV": -2.62}, "Hf": {"spin": 2, "highest_filled_level_eV": -3.78}}, "energies_eV": [{"distance_Å": 0.4, "r²SCAN": 9729.9, "LDA": 9714.8, "PBE0": 9724.3, "ωB97M-V": 9729.4, "Hartree–Fock": 9718.3, "ZBL": 11562.1, "Kr–C": 9783.1, "Molière": 12032.5}, {"distance_Å": 0.45, "r²SCAN": 6736.5, "LDA": 6725.7, "PBE0": 6732.8, "ωB97M-V": 6737.2, "Hartree–Fock": 6726.8, "ZBL": 8107.6, "Kr–C": 6756.2, "Molière": 8621.5}, {"distance_Å": 0.5, "r²SCAN": 4774.1, "LDA": 4764.1, "PBE0": 4772.5, "ωB97M-V": 4776.0, "Hartree–Fock": 4772.3, "ZBL": 5816.6, "Kr–C": 4773.4, "Molière": 6268.2}, {"distance_Å": 0.6, "r²SCAN": 2446.8, "LDA": 2440.4, "PBE0": 2445.9, "ωB97M-V": 2448.1, "Hartree–Fock": 2443.3, "ZBL": 3156.4, "Kr–C": 2513.8, "Molière": 3418.7}, {"distance_Å": 0.7, "r²SCAN": 1308.9, "LDA": 1303.6, "PBE0": 1308.4, "ωB97M-V": 1310.2, "Hartree–Fock": 1307.5, "ZBL": 1806.1, "Kr–C": 1395.5, "Molière": 1920.6}, {"distance_Å": 0.8, "r²SCAN": 736.5, "LDA": 732.2, "PBE0": 736.7, "ωB97M-V": 738.8, "Hartree–Fock": 738.2, "ZBL": 1075.6, "Kr–C": 803.9, "Molière": 1102.0}, {"distance_Å": 0.9, "r²SCAN": 427.1, "LDA": 423.2, "PBE0": 427.9, "ωB97M-V": 429.7, "Hartree–Fock": 431.5, "ZBL": 661.5, "Kr–C": 475.3, "Molière": 642.3}, {"distance_Å": 1.0, "r²SCAN": 252.8, "LDA": 249.7, "PBE0": 254.0, "ωB97M-V": 255.5, "Hartree–Fock": 259.6, "ZBL": 418.1, "Kr–C": 286.4, "Molière": 379.1}, {"distance_Å": 1.1, "r²SCAN": 153.6, "LDA": 150.9, "PBE0": 155.0, "ωB97M-V": 156.2, "Hartree–Fock": 161.0, "ZBL": 270.8, "Kr–C": 175.0, "Molière": 226.0}, {"distance_Å": 1.2, "r²SCAN": 95.29, "LDA": 93.15, "PBE0": 96.76, "ωB97M-V": 97.91, "Hartree–Fock": 102.6, "ZBL": 179.2, "Kr–C": 108.1, "Molière": 135.9}, {"distance_Å": 1.3, "r²SCAN": 59.8, "LDA": 57.87, "PBE0": 61.22, "ωB97M-V": 62.29, "Hartree–Fock": 67.03, "ZBL": 121.0, "Kr–C": 67.35, "Molière": 82.26}, {"distance_Å": 1.4, "r²SCAN": 37.86, "LDA": 36.0, "PBE0": 39.12, "ωB97M-V": 40.0, "Hartree–Fock": 44.28, "ZBL": 83.14, "Kr–C": 42.24, "Molière": 50.09}, {"distance_Å": 1.5, "r²SCAN": 23.89, "LDA": 21.99, "PBE0": 24.82, "ωB97M-V": 25.68, "Hartree–Fock": 29.43, "ZBL": 58.05, "Kr–C": 26.65, "Molière": 30.66}, {"distance_Å": 1.6, "r²SCAN": 14.92, "LDA": 13.13, "PBE0": 15.72, "ωB97M-V": 16.46, "Hartree–Fock": 19.76, "ZBL": 41.1, "Kr–C": 16.89, "Molière": 18.85}, {"distance_Å": 1.8, "r²SCAN": 5.244, "LDA": 3.753, "PBE0": 5.829, "ωB97M-V": 6.536, "Hartree–Fock": 9.237, "ZBL": 21.36, "Kr–C": 6.865, "Molière": 7.206}, {"distance_Å": 2.0, "r²SCAN": 1.292, "LDA": 0.017, "PBE0": 1.702, "ωB97M-V": 2.411, "Hartree–Fock": 4.305, "ZBL": 11.52, "Kr–C": 2.827, "Molière": 2.789}, {"distance_Å": 2.2, "r²SCAN": -0.469, "LDA": -1.53, "PBE0": -0.202, "ωB97M-V": 0.229, "Hartree–Fock": 1.843, "ZBL": 6.392, "Kr–C": 1.176, "Molière": 1.091}, {"distance_Å": 2.4, "r²SCAN": -1.285, "LDA": -2.093, "PBE0": -1.009, "ωB97M-V": -0.468, "Hartree–Fock": 0.383, "ZBL": 3.619, "Kr–C": 0.493, "Molière": 0.43}], "closest_approach": {"about": "The turning point of a head-on collision with that energy in the centre-of-mass frame, by interpolating each method's energies.", "values": [{"energy_eV": 1, "distance_Å": {"r²SCAN": 2.024, "LDA": 1.927, "PBE0": 2.057, "ωB97M-V": 2.105, "Hartree–Fock": 2.292, "ZBL": 2.87, "Kr–C": 2.237, "Molière": 2.219}, "formulas'_errors_in_%_of_r²SCAN's_distance": {"ZBL": 41.8, "Kr–C": 10.5, "Molière": 9.6}, "of_the_methods_but_Hartree–Fock": {"spread_in_%_of_r²SCAN's_distance": 8.8, "against_ZBL": "all stop the atoms closer together"}}, {"energy_eV": 3, "distance_Å": {"r²SCAN": 1.893, "LDA": 1.829, "PBE0": 1.918, "ωB97M-V": 1.963, "Hartree–Fock": 2.093, "ZBL": 2.467, "Kr–C": 1.986, "Molière": 1.985}, "formulas'_errors_in_%_of_r²SCAN's_distance": {"ZBL": 30.4, "Kr–C": 5.0, "Molière": 4.9}, "of_the_methods_but_Hartree–Fock": {"spread_in_%_of_r²SCAN's_distance": 7.1, "against_ZBL": "all stop the atoms closer together"}}, {"energy_eV": 10, "distance_Å": {"r²SCAN": 1.68, "LDA": 1.649, "PBE0": 1.694, "ωB97M-V": 1.709, "Hartree–Fock": 1.779, "ZBL": 2.047, "Kr–C": 1.716, "Molière": 1.732}, "formulas'_errors_in_%_of_r²SCAN's_distance": {"ZBL": 21.9, "Kr–C": 2.2, "Molière": 3.1}, "of_the_methods_but_Hartree–Fock": {"spread_in_%_of_r²SCAN's_distance": 3.6, "against_ZBL": "all stop the atoms closer together"}}, {"energy_eV": 30, "distance_Å": {"r²SCAN": 1.451, "LDA": 1.437, "PBE0": 1.458, "ωB97M-V": 1.465, "Hartree–Fock": 1.495, "ZBL": 1.695, "Kr–C": 1.474, "Molière": 1.504}, "formulas'_errors_in_%_of_r²SCAN's_distance": {"ZBL": 16.8, "Kr–C": 1.6, "Molière": 3.7}, "of_the_methods_but_Hartree–Fock": {"spread_in_%_of_r²SCAN's_distance": 1.9, "against_ZBL": "all stop the atoms closer together"}}, {"energy_eV": 100, "distance_Å": {"r²SCAN": 1.19, "LDA": 1.185, "PBE0": 1.193, "ωB97M-V": 1.195, "Hartree–Fock": 1.206, "ZBL": 1.35, "Kr–C": 1.216, "Molière": 1.261}, "formulas'_errors_in_%_of_r²SCAN's_distance": {"ZBL": 13.5, "Kr–C": 2.2, "Molière": 6.0}, "of_the_methods_but_Hartree–Fock": {"spread_in_%_of_r²SCAN's_distance": 0.9, "against_ZBL": "all stop the atoms closer together"}}, {"energy_eV": 300, "distance_Å": {"r²SCAN": 0.967, "LDA": 0.965, "PBE0": 0.968, "ωB97M-V": 0.969, "Hartree–Fock": 0.971, "ZBL": 1.076, "Kr–C": 0.991, "Molière": 1.045}, "formulas'_errors_in_%_of_r²SCAN's_distance": {"ZBL": 11.3, "Kr–C": 2.5, "Molière": 8.1}, "of_the_methods_but_Hartree–Fock": {"spread_in_%_of_r²SCAN's_distance": 0.4, "against_ZBL": "all stop the atoms closer together"}}, {"energy_eV": 1000, "distance_Å": {"r²SCAN": 0.746, "LDA": 0.745, "PBE0": 0.746, "ωB97M-V": 0.746, "Hartree–Fock": 0.746, "ZBL": 0.815, "Kr–C": 0.76, "Molière": 0.818}, "formulas'_errors_in_%_of_r²SCAN's_distance": {"ZBL": 9.2, "Kr–C": 1.8, "Molière": 9.6}, "of_the_methods_but_Hartree–Fock": {"spread_in_%_of_r²SCAN's_distance": 0.2, "against_ZBL": "all stop the atoms closer together"}}, {"energy_eV": 3000, "distance_Å": {"r²SCAN": 0.569, "LDA": 0.568, "PBE0": 0.569, "ωB97M-V": 0.569, "Hartree–Fock": 0.569, "ZBL": 0.609, "Kr–C": 0.571, "Molière": 0.622}, "formulas'_errors_in_%_of_r²SCAN's_distance": {"ZBL": 7.0, "Kr–C": 0.5, "Molière": 9.4}, "of_the_methods_but_Hartree–Fock": {"spread_in_%_of_r²SCAN's_distance": 0.1, "against_ZBL": "all stop the atoms closer together"}}]}, "momentum_transfer_cross_section": {"about": "The classical scattering integral of 1 − cos θ over the impact area, at that energy in the centre-of-mass frame, by our own quadrature. A calculated curve counts only where it's positive, so the pair's attraction is left out. The nuclear stopping is the energy that the moving atom loses to one at rest, integrated over the impact area, and so is that area times half its loss in a head-on collision. It's for the elements' mean masses, and leaves out electronic stopping.", "values": [{"energy_eV": 100, "area_Å²": {"r²SCAN": 5.03, "LDA": 4.99, "PBE0": 5.07, "ωB97M-V": 5.09, "Hartree–Fock": 5.21, "ZBL": 6.54, "Kr–C": 5.2, "Molière": 5.53}, "formulas'_errors_in_%_of_r²SCAN's_area": {"ZBL": 30.0, "Kr–C": 3.4, "Molière": 9.9}, "nuclear_stopping": {"Lu on Hf": {"energy_in_the_laboratory_eV": 198, "eV_Å²": {"r²SCAN": 498.0, "ZBL": 648.0}}, "Hf on Lu": {"energy_in_the_laboratory_eV": 202, "eV_Å²": {"r²SCAN": 508.0, "ZBL": 661.0}}}}, {"energy_eV": 300, "area_Å²": {"r²SCAN": 3.37, "LDA": 3.36, "PBE0": 3.38, "ωB97M-V": 3.38, "Hartree–Fock": 3.41, "ZBL": 4.22, "Kr–C": 3.53, "Molière": 3.88}, "formulas'_errors_in_%_of_r²SCAN's_area": {"ZBL": 25.1, "Kr–C": 4.8, "Molière": 15.1}, "nuclear_stopping": {"Lu on Hf": {"energy_in_the_laboratory_eV": 594, "eV_Å²": {"r²SCAN": 1000.0, "ZBL": 1250.0}}, "Hf on Lu": {"energy_in_the_laboratory_eV": 606, "eV_Å²": {"r²SCAN": 1020.0, "ZBL": 1280.0}}}}, {"energy_eV": 1000, "area_Å²": {"r²SCAN": 2.05, "LDA": 2.05, "PBE0": 2.05, "ωB97M-V": 2.06, "Hartree–Fock": 2.05, "ZBL": 2.48, "Kr–C": 2.14, "Molière": 2.45}, "formulas'_errors_in_%_of_r²SCAN's_area": {"ZBL": 20.5, "Kr–C": 4.4, "Molière": 19.2}, "nuclear_stopping": {"Lu on Hf": {"energy_in_the_laboratory_eV": 1980, "eV_Å²": {"r²SCAN": 2030.0, "ZBL": 2450.0}}, "Hf on Lu": {"energy_in_the_laboratory_eV": 2020, "eV_Å²": {"r²SCAN": 2080.0, "ZBL": 2500.0}}}}, {"energy_eV": 3000, "area_Å²": {"r²SCAN": 1.23, "LDA": 1.22, "PBE0": 1.23, "ωB97M-V": 1.23, "Hartree–Fock": 1.22, "ZBL": 1.43, "Kr–C": 1.25, "Molière": 1.48}, "formulas'_errors_in_%_of_r²SCAN's_area": {"ZBL": 16.4, "Kr–C": 2.3, "Molière": 20.6}, "nuclear_stopping": {"Lu on Hf": {"energy_in_the_laboratory_eV": 5941, "eV_Å²": {"r²SCAN": 3640.0, "ZBL": 4240.0}}, "Hf on Lu": {"energy_in_the_laboratory_eV": 6060, "eV_Å²": {"r²SCAN": 3720.0, "ZBL": 4330.0}}}}]}, "electronic_states": {"about": "In r²SCAN. The screening is the energy as a share of the bare nuclei's repulsion. The spin is the excess of electrons with one spin over those with the other, or 2S. Where S² is well over S(S + 1), the determinant mixes several spin states, and its spin needn't be the true ground state's. Other methods' spins are given where their lowest configuration's differs. A dipole is positive if the second atom's end is. The next configuration's energy is over the lowest's, and is given only where one that was run lies within 1 eV. It has to differ in its numbers of σ, π, δ or φ electrons, or of doubly filled orbitals.", "values": [{"distance_Å": 0.4, "screening": 0.0529, "electrons": "48 σ, 59 π, 28 δ, 8 φ", "spin": 1, "S²": 0.99, "highest_filled_level_eV": -2.64, "dipole_D": -0.21, "spin_in_other_methods": {"Hartree–Fock": 3}, "next_configuration_eV": 0.47, "starts_tried": 18}, {"distance_Å": 0.45, "screening": 0.0412, "electrons": "49 σ, 58 π, 28 δ, 8 φ", "spin": 1, "S²": 1.76, "highest_filled_level_eV": -2.66, "dipole_D": -0.49, "spin_in_other_methods": {"LDA": 3, "PBE0": 3, "ωB97M-V": 3, "Hartree–Fock": 3}, "next_configuration_eV": 0.56, "starts_tried": 16}, {"distance_Å": 0.5, "screening": 0.0324, "electrons": "47 σ, 60 π, 28 δ, 8 φ", "spin": 1, "S²": 0.76, "highest_filled_level_eV": -4.24, "dipole_D": 0.33, "next_configuration_eV": 0.27, "starts_tried": 8}, {"distance_Å": 0.6, "screening": 0.0199, "electrons": "47 σ, 60 π, 28 δ, 8 φ", "spin": 1, "S²": 0.76, "highest_filled_level_eV": -5.32, "dipole_D": 0.09, "starts_tried": 10}, {"distance_Å": 0.7, "screening": 0.0124, "electrons": "48 σ, 59 π, 28 δ, 8 φ", "spin": 1, "S²": 0.75, "highest_filled_level_eV": -5.02, "dipole_D": -0.25, "next_configuration_eV": 0.73, "starts_tried": 12}, {"distance_Å": 0.8, "screening": 0.008, "electrons": "49 σ, 58 π, 28 δ, 8 φ", "spin": 3, "S²": 3.76, "highest_filled_level_eV": -5.21, "dipole_D": 0.05, "spin_in_other_methods": {"Hartree–Fock": 1}, "next_configuration_eV": 0.71, "starts_tried": 13}, {"distance_Å": 0.9, "screening": 0.00522, "electrons": "50 σ, 57 π, 28 δ, 8 φ", "spin": 1, "S²": 0.76, "highest_filled_level_eV": -4.24, "dipole_D": -0.07, "spin_in_other_methods": {"Hartree–Fock": 3}, "next_configuration_eV": 0.34, "starts_tried": 15}, {"distance_Å": 1.0, "screening": 0.00343, "electrons": "50 σ, 57 π, 28 δ, 8 φ", "spin": 1, "S²": 0.76, "highest_filled_level_eV": -3.79, "dipole_D": -0.07, "starts_tried": 15}, {"distance_Å": 1.1, "screening": 0.00229, "electrons": "50 σ, 57 π, 28 δ, 8 φ", "spin": 1, "S²": 0.76, "highest_filled_level_eV": -3.69, "dipole_D": -0.06, "next_configuration_eV": 0.55, "starts_tried": 16}, {"distance_Å": 1.2, "screening": 0.00155, "electrons": "50 σ, 58 π, 27 δ, 8 φ", "spin": 3, "S²": 3.76, "highest_filled_level_eV": -3.89, "dipole_D": 0.01, "next_configuration_eV": 0.36, "starts_tried": 19}, {"distance_Å": 1.3, "screening": 0.00106, "electrons": "50 σ, 58 π, 27 δ, 8 φ", "spin": 3, "S²": 3.76, "highest_filled_level_eV": -3.21, "dipole_D": -0.06, "next_configuration_eV": 0.71, "starts_tried": 16}, {"distance_Å": 1.4, "screening": 0.00072, "electrons": "50 σ, 58 π, 27 δ, 8 φ", "spin": 3, "S²": 3.76, "highest_filled_level_eV": -2.75, "dipole_D": -0.15, "spin_in_other_methods": {"Hartree–Fock": 5}, "next_configuration_eV": 0.19, "starts_tried": 22}, {"distance_Å": 1.5, "screening": 0.000487, "electrons": "50 σ, 59 π, 26 δ, 8 φ", "spin": 3, "S²": 3.78, "highest_filled_level_eV": -2.69, "dipole_D": -0.28, "spin_in_other_methods": {"Hartree–Fock": 5}, "next_configuration_eV": 0.24, "starts_tried": 21}, {"distance_Å": 1.6, "screening": 0.000324, "electrons": "50 σ, 59 π, 26 δ, 8 φ", "spin": 3, "S²": 3.79, "highest_filled_level_eV": -2.77, "dipole_D": -0.45, "spin_in_other_methods": {"LDA": 1, "ωB97M-V": 1, "Hartree–Fock": 5}, "next_configuration_eV": 0.02, "starts_tried": 22}, {"distance_Å": 1.8, "screening": 0.000128, "electrons": "50 σ, 60 π, 25 δ, 8 φ", "spin": 1, "S²": 0.77, "highest_filled_level_eV": -2.52, "dipole_D": -0.92, "spin_in_other_methods": {"Hartree–Fock": 5}, "next_configuration_eV": 0.27, "starts_tried": 21}, {"distance_Å": 2.0, "screening": 3.51e-05, "electrons": "51 σ, 60 π, 24 δ, 8 φ", "spin": 1, "S²": 0.76, "highest_filled_level_eV": -2.82, "dipole_D": -1.12, "spin_in_other_methods": {"Hartree–Fock": 5}, "next_configuration_eV": 0.22, "starts_tried": 22}, {"distance_Å": 2.2, "screening": -1.4e-05, "electrons": "51 σ, 60 π, 24 δ, 8 φ", "spin": 1, "S²": 0.87, "highest_filled_level_eV": -3.46, "dipole_D": 0.05, "spin_in_other_methods": {"Hartree–Fock": 5}, "next_configuration_eV": 0.14, "starts_tried": 20}, {"distance_Å": 2.4, "screening": -4.19e-05, "electrons": "52 σ, 58 π, 25 δ, 8 φ", "spin": 5, "S²": 8.77, "highest_filled_level_eV": -3.63, "dipole_D": -0.29, "spin_in_other_methods": {"ωB97M-V": 3}, "next_configuration_eV": 0.1, "starts_tried": 24}]}, "convergence_with_the_basis": [{"distance_Å": 0.6, "r²SCAN_eV": {"double_zeta": 2466.7, "triple_zeta": 2446.8, "quadruple_zeta": 2441.7}, "triple_over_quadruple_in_%": 0.2}, {"distance_Å": 1.0, "r²SCAN_eV": {"double_zeta": 258.0, "triple_zeta": 252.8, "quadruple_zeta": 250.7}, "triple_over_quadruple_in_%": 0.8}, {"distance_Å": 1.5, "r²SCAN_eV": {"double_zeta": 23.9, "triple_zeta": 23.89, "quadruple_zeta": 23.58}, "triple_over_quadruple_in_%": 1.3}, {"distance_Å": 1.8, "r²SCAN_eV": {"double_zeta": 5.247, "triple_zeta": 5.244, "quadruple_zeta": 5.195}, "triple_over_quadruple_in_%": 0.9}], "against_VASP": {"about": "How close VASP's PAW files can come. These are other runs than those above: r²SCAN without spin and with Fermi smearing of 0.3 eV, for the pair and its atoms, so that both codes treat spin and occupations alike. The values are free energies. VASP had its PBE-made files, a cubic box of 11 Å and the stated cutoff. Its error is against PySCF with all electrons, and includes those of its frozen cores, its overlapping spheres, its cutoff and its box, and that of PySCF's basis. The box's reached 3.5% in tests with Cs, at 3 eV. VASP's error is given as a percentage only where the all-electron repulsion is over 3 eV. A null is a run that didn't converge or finish, as VASP's may not where its spheres overlap far.", "values": [{"distance_Å": 1.2, "all_electrons_eV": 95.16, "VASP_eV": {"Lu_3 and Hf at 400 eV": 27.99, "Lu and Hf_pv at 400 eV": 137.8, "Lu and Hf_sv_GW at 900 eV": 110.7}, "error_in_%": {"Lu_3 and Hf at 400 eV": -70.6, "Lu and Hf_pv at 400 eV": 44.8, "Lu and Hf_sv_GW at 900 eV": 16.3}}, {"distance_Å": 1.3, "all_electrons_eV": 59.86, "VASP_eV": {"Lu_3 and Hf at 400 eV": 18.83, "Lu and Hf_pv at 400 eV": 91.41, "Lu and Hf_sv_GW at 900 eV": 69.9}, "error_in_%": {"Lu_3 and Hf at 400 eV": -68.5, "Lu and Hf_pv at 400 eV": 52.7, "Lu and Hf_sv_GW at 900 eV": 16.8}}, {"distance_Å": 1.4, "all_electrons_eV": 37.74, "VASP_eV": {"Lu_3 and Hf at 400 eV": 12.54, "Lu and Hf_pv at 400 eV": 57.42, "Lu and Hf_sv_GW at 900 eV": 43.67}, "error_in_%": {"Lu_3 and Hf at 400 eV": -66.8, "Lu and Hf_pv at 400 eV": 52.2, "Lu and Hf_sv_GW at 900 eV": 15.7}}, {"distance_Å": 1.5, "all_electrons_eV": 23.59, "VASP_eV": {"Lu_3 and Hf at 400 eV": 8.199, "Lu and Hf_pv at 400 eV": 34.06, "Lu and Hf_sv_GW at 900 eV": 26.93}, "error_in_%": {"Lu_3 and Hf at 400 eV": -65.2, "Lu and Hf_pv at 400 eV": 44.4, "Lu and Hf_sv_GW at 900 eV": 14.2}}, {"distance_Å": 1.6, "all_electrons_eV": 14.45, "VASP_eV": {"Lu_3 and Hf at 400 eV": 5.186, "Lu and Hf_pv at 400 eV": 19.37, "Lu and Hf_sv_GW at 900 eV": 16.33}, "error_in_%": {"Lu_3 and Hf at 400 eV": -64.1, "Lu and Hf_pv at 400 eV": 34.1, "Lu and Hf_sv_GW at 900 eV": 13.0}}, {"distance_Å": 1.8, "all_electrons_eV": 4.755, "VASP_eV": {"Lu_3 and Hf at 400 eV": 1.61, "Lu and Hf_pv at 400 eV": 5.52, "Lu and Hf_sv_GW at 900 eV": 5.365}, "error_in_%": {"Lu_3 and Hf at 400 eV": -66.1, "Lu and Hf_pv at 400 eV": 16.1, "Lu and Hf_sv_GW at 900 eV": 12.8}}, {"distance_Å": 2.0, "all_electrons_eV": 0.788, "VASP_eV": {"Lu_3 and Hf at 400 eV": -0.16, "Lu and Hf_pv at 400 eV": 0.886, "Lu and Hf_sv_GW at 900 eV": 0.952}}, {"distance_Å": 2.2, "all_electrons_eV": -0.865, "VASP_eV": {"Lu_3 and Hf at 400 eV": -1.125, "Lu and Hf_pv at 400 eV": -0.828, "Lu and Hf_sv_GW at 900 eV": -0.834}}, {"distance_Å": 2.4, "all_electrons_eV": -1.574, "VASP_eV": {"Lu_3 and Hf at 400 eV": -1.645, "Lu and Hf_pv at 400 eV": -1.533, "Lu and Hf_sv_GW at 900 eV": -1.555}}]}, "notes_on_the_results": {"doubts": ["It has no MP2 or CCSD(T), since these atoms' levels have no common gap under which to freeze their cores and leave few enough electrons."]}, "run_times": ["a free atom's levels in PySCF, in r²SCAN and then Hartree–Fock, to choose its frozen core, 2 runs (1 atoms): 18 to 20 s each on 16 vCPUs (AMD EPYC).", "all-electron runs of a free atom in PySCF: a search of its configurations in r²SCAN, and then LDA, PBE0, ωB97M-V, Hartree–Fock, 2 runs (1 atoms): 146 to 513 s each on 16 vCPUs (AMD EPYC).", "all-electron runs of the pair at each distance in PySCF: a search of its configurations in r²SCAN, and then LDA, PBE0, ωB97M-V, Hartree–Fock (2 atoms): 20,723 s on 32 vCPUs (AMD EPYC).", "a search of the pair's configurations, in all-electron Hartree–Fock in PySCF (2 atoms): 16,973 s on 32 vCPUs (Intel Xeon).", "all-electron runs of a free atom in PySCF, from each high-spin filling of its s and d orbitals: r²SCAN, LDA, PBE0, ωB97M-V, Hartree–Fock, 2 runs (1 atoms): 175 to 257 s each on 16 vCPUs (AMD EPYC, Intel Xeon).", "all-electron r²SCAN single points without spin in PySCF, of the pair and its atoms (2 atoms): 784 s on 16 vCPUs (AMD EPYC)."]}